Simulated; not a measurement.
{"formula": "RbNa2Tl3I6", "space_group": "C2/m", "property": "electric field gradients and quadrupole couplings", "method": {"name": "r²SCAN+rVV10", "program": "dft", "known_error": "In our tests on 74 crystals, 83 quadrupole couplings of various elements lay typically 10% from the measured ones, and within 25% four times in five, though small ones can be far off."}, "notes": ["The gradients are for atoms at rest. Vzz is the tensor's principal value of largest size. A coupling is the size of eQVzz/h, for the isotope's tabulated quadrupole moment Q (Stone, IAEA, INDC(NDS)-0833, 2021). A site's number counts its element's sites in the structure's order.", "Spin–orbit coupling is left out, which can move the gradients at and beside Tl and I. In our tests it moved some heavy elements' by next to nothing, and Bi's in Bi₂Se₃ by over half.", "We haven't compared a gradient at Tl1 and Tl2 with measurement, so the known error doesn't cover it.", "The remaining notes are on the crystal's structure and ground state.", "Without spin–orbit coupling, the gap in r²SCAN+rVV10 of a halide of Tl or Pb is typically about 10% too narrow.", "With spin–orbit coupling a gap in r²SCAN+rVV10 is usually too narrow, so it needn't be nearer the real one than the gap without."], "caution": "Some of these results are doubtful; see the notes after them.", "values": {"sites": {"Rb": {"Vzz_1e21_V_per_m2": -1.86, "asymmetry": 0.99, "isotope": "87Rb", "quadrupole_coupling_size_MHz": 6.01, "highest_NQR_line_MHz": 3.46}, "Na": {"Vzz_1e21_V_per_m2": -0.29, "asymmetry": 0.28, "isotope": "23Na", "quadrupole_coupling_size_MHz": 0.719, "highest_NQR_line_MHz": 0.364}, "Tl1": {"Vzz_1e21_V_per_m2": 6.92, "asymmetry": 0.06}, "Tl2": {"Vzz_1e21_V_per_m2": -3.62, "asymmetry": 0.57}, "I1": {"Vzz_1e21_V_per_m2": 3.01, "asymmetry": 0.93, "Vzz_axis": "at 59° to its shortest bond (to Na)", "isotope": "127I", "quadrupole_coupling_size_MHz": 50.1, "highest_NQR_line_MHz": 13.4}, "I2": {"Vzz_1e21_V_per_m2": 1.17, "asymmetry": 0.22, "Vzz_axis": "at 47° to its shortest bond (to Na)", "isotope": "127I", "quadrupole_coupling_size_MHz": 19.4, "highest_NQR_line_MHz": 5.76}, "I3": {"Vzz_1e21_V_per_m2": 3.56, "asymmetry": 0.28, "Vzz_axis": "along a", "isotope": "127I", "quadrupole_coupling_size_MHz": 59.2, "highest_NQR_line_MHz": 17.5}}}, "structure": {"cell": {"a": 21.048, "b": 4.812, "c": 9.777, "beta": 103.47}, "sites": [["Rb", "2a", 0, 0, 0], ["Na", "4i", 0.3277, 0, 0.6604], ["Tl", "2c", 0, 0, 0.5], ["Tl", "4i", 0.3383, 0, 0.171], ["I", "4i", 0.1721, 0, 0.5732], ["I", "4i", 0.1744, 0, 0.1058], ["I", "4i", 0.484, 0, 0.7347]], "relaxed_in": "r²SCAN+rVV10", "starting_structure": "a calculated one from the Alexandria database"}, "ground_state": {"method": "r²SCAN+rVV10", "program": "dft", "energy_above_hull_meV_per_atom": 30, "magnetic_order": "none"}, "notes_on_the_results": {"notes": ["By Löwdin's projections, I1's p orbital along the axis of Vzz holds 1.81 electrons, and the two across it 1.83 each on average; I2's p orbital along the axis of Vzz holds 1.82 electrons, and the two across it 1.82 each on average; I3's p orbital along the axis of Vzz holds 1.83 electrons, and the two across it 1.83 each on average. These counts move charge from anions to cations, so they compare only between sites with like neighbours, and to about 0.03 electron. In our tests an imbalance of under 0.2 electron followed the gradient poorly.", "Where the asymmetry is near 1, Vzz's sign and axis say little."]}, "run_times": {"this_property": ["r²SCAN+rVV10 single point with electric field gradients (12 atoms, 96 k-points): 22 s on 16 vCPUs (Intel Xeon).", "r²SCAN+rVV10 single point (12 atoms, 96 k-points): 22 s on 16 vCPUs (Intel Xeon).", "Together these used 12 vCPU-minutes."]}}